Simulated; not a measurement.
{"material": "amorphous Sb₂₇Si₁₂Se₆₁", "family": "selector and phase-change alloys", "design": {"base": "Se", "second": "Sb", "second_percent": 27, "third": "Si", "third_percent": 12, "fourth": null, "fourth_percent": 0}, "nominal_atomic_percent": {"Sb": 27.0, "Se": 61.0, "Si": 12.0}, "method": "One cell of this glass, which learned potentials quenched from the melt and DFT then relaxed. One cell's values scatter about the glass's. The melts were cooled under a load, which was chosen to bring six trial glasses near their measured densities. So fast a quench leaves more disorder than a real glass has, and the composition may really crystallise or unmix. VASP then calculated the cells in r²SCAN+rVV10 at one k-point, without spin. A cell counts as relaxed if no force is over 0.15 eV/Å. A learned potential proposes how the ions follow a strain or a field, and directions in which it slides are pinned. That can leave one cell's modulus a fifth too high. The moduli are Voigt's averages, an upper bound. Neighbours are counted within 0.4 Å of the sum of their covalent radii but not across four-membered rings, and their means are over the atoms. The mean bond length averages each kind of bond's median. The formation energy is from the elements' crystals and molecules, whose runs had their own cutoff and k-meshes, with no correction. The electrons' responses are plain r²SCAN's. The spectrum is of independent electrons on a finer mesh, with the empty bands raised by HSE06's shift. Tauc's line is fitted where α is 100,000 to 400,000 per cm. The index is at 1550 nm, from that spectrum alone. The index leaves out the defects' absorption, below the Tauc gap or under 0.25 eV in r²SCAN. A nearly gapless cell's index can be a fifth from the others'.", "check_against_measurements": {"summary": "Against measurements on chalcogenide films and glasses, this method's mean error, and its root-mean-square error in a change, were: density 3% low and 4% (32 cases, and 1 with no value); Young's modulus 14% low and 20% (32 cases); index 7% high and 11% (18 cases); dielectric constant κ 4% high and 24% (8 cases, and 2 with no value); Tauc gap 22% low and 29% (27 cases). Over amorphous materials of all sorts, they were 1% high and 2% for 50 bond lengths, and 1% high and 13% for 53 coordination numbers. Between like materials the Tauc gap did no better than predicting no change. There were too few cases to judge dielectric constant κ. No formation energy or thermal conductivity was compared.", "properties": {"density": {"bar": "met", "least_change_taken_as_resolved": "10%"}, "Young's modulus": {"bar": "missed, with an error in a change of 20%, against a bar of 13% and 44% for predicting no change", "least_change_taken_as_resolved": "22%"}, "refractive index": {"bar": "missed, with an error in a change of 11%, against a bar of 3.5% and 22% for predicting no change", "least_change_taken_as_resolved": "13%"}, "mean bond length": {"bar": "missed, with an error in a change of 2.7% among films, against a bar of 2% and 22% for predicting no change", "least_change_taken_as_resolved": "4%"}, "mean coordination number": {"bar": "missed, with an error in a change of 13% (15% among films), against a bar of 10% and 69% for predicting no change", "least_change_taken_as_resolved": "17%"}}, "failed": {"Tauc gap, between like materials": "an error in a change of 29%, against a bar of 9% and 24% for predicting no change"}}, "atoms_in_the_cell": {"Sb": 28, "Se": 62, "Si": 12}, "density_g_per_cm3": 4.527, "youngs_modulus_gpa": 15.875, "mean_coordination": 2.569, "mean_bond_length_angstrom": 2.512, "formation_energy_ev_per_atom": -0.27, "static_dielectric_constant": 16.77, "refractive_index": 2.784, "tauc_gap_ev": 1.68, "bulk_modulus_gpa": 12.833, "shear_modulus_gpa": 6.135, "electronic_dielectric_constant": 7.455, "hse06_gap_between_levels_at_gamma_ev": 1.664, "failures": [], "structure_from_the_learned_potential": {"cubic_cell_side_angstrom": 14.626, "positions_angstrom": {"Sb": [[9.244, 3.278, 6.928], [6.19, 5.454, 9.801], [3.459, 14.22, 3.386], [14.549, 4.803, 1.548], [9.281, 0.556, 10.169], [6.329, 5.085, 1.869], [7.343, 13.781, 13.504], [6.116, 8.884, 1.316], [4.233, 2.957, 5.143], [6.488, 6.099, 7.014], [1.658, 0.778, 14.004], [1.272, 9.995, 13.038], [1.441, 0.873, 6.512], [11.48, 11.729, 6.561], [3.555, 2.612, 11.038], [13.208, 0.158, 4.628], [10.902, 3.155, 12.267], [0.865, 4.943, 6.928], [14.042, 8.699, 11.25], [11.424, 11.911, 12.738], [10.058, 7.815, 13.083], [14.09, 13.212, 10.267], [14.293, 11.896, 2.837], [11.073, 13.846, 2.936], [12.369, 3.576, 9.023], [3.909, 7.11, 4.004], [0.464, 6.115, 12.219], [3.448, 7.792, 10.492]], "Se": [[9.707, 4.792, 4.874], [1.056, 6.549, 3.862], [3.891, 14.534, 12.94], [3.116, 13.675, 9.52], [3.274, 10.544, 11.403], [1.715, 2.346, 4.375], [12.355, 9.209, 13.266], [3.929, 6.107, 6.461], [9.857, 2.68, 1.786], [11.398, 11.471, 3.95], [12.185, 14.19, 6.965], [8.754, 9.343, 8.97], [13.053, 3.108, 0.025], [3.394, 10.208, 7.724], [3.529, 4.976, 9.755], [5.971, 7.867, 10.809], [9.141, 1.241, 5.055], [3.194, 2.084, 1.054], [6.157, 10.266, 13.678], [11.728, 12.116, 10.191], [5.177, 3.466, 12.868], [8.934, 12.274, 6.65], [5.547, 0.939, 4.151], [0.31, 3.363, 8.955], [6.211, 11.428, 9.783], [12.17, 1.42, 10.604], [9.32, 5.756, 8.574], [6.429, 0.586, 10.287], [6.649, 3.456, 7.066], [6.34, 9.691, 6.148], [2.32, 13.294, 5.55], [3.473, 8.924, 1.263], [12.267, 5.609, 2.567], [6.753, 1.045, 0.562], [6.196, 6.752, 14.502], [5.659, 13.309, 6.924], [6.705, 6.87, 3.687], [8.802, 3.039, 10.641], [1.782, 12.232, 1.278], [2.78, 7.258, 12.916], [8.577, 12.507, 0.813], [14.008, 9.433, 1.925], [9.123, 10.861, 12.042], [12.855, 13.238, 1.113], [0.071, 12.458, 12.673], [0.374, 11.218, 8.866], [9.681, 8.505, 5.682], [12.105, 5.154, 11.113], [1.239, 2.693, 12.295], [4.929, 11.965, 3.132], [9.463, 9.038, 0.671], [14.221, 6.777, 14.545], [12.947, 5.446, 6.366], [2.043, 10.138, 4.451], [3.612, 1.922, 7.481], [12.041, 8.351, 8.617], [9.725, 14.607, 12.708], [0.878, 7.332, 8.09], [9.898, 5.345, 14.21], [3.775, 5.021, 2.446], [12.644, 2.661, 4.418], [13.39, 9.087, 5.432]], "Si": [[4.82, 1.628, 14.156], [8.474, 10.068, 6.838], [9.961, 7.767, 7.854], [13.493, 7.523, 7.082], [2.54, 11.483, 9.39], [10.373, 2.789, 4.007], [8.317, 10.662, 14.149], [11.358, 4.243, 1.012], [3.1, 10.806, 2.499], [0.367, 8.679, 3.824], [5.454, 11.158, 7.629], [5.457, 13.52, 9.188]]}}, "structure_relaxed_by_dft": {"cubic_cell_side_angstrom": 14.69, "positions_angstrom": {"Sb": [[9.22, 3.191, 6.86], [6.161, 5.442, 9.932], [3.375, 14.299, 3.39], [14.62, 4.962, 1.681], [9.542, 0.586, 10.257], [6.182, 5.055, 1.951], [7.459, 13.787, 13.524], [6.168, 8.891, 1.356], [4.21, 2.981, 5.134], [6.499, 5.999, 7.12], [1.681, 0.74, 14.093], [1.322, 9.879, 13.113], [1.35, 0.921, 6.47], [11.53, 11.917, 6.637], [3.645, 2.539, 11.117], [13.204, 0.27, 4.694], [11.041, 3.252, 12.305], [0.832, 4.911, 6.902], [14.178, 8.602, 11.27], [11.483, 11.96, 12.751], [10.155, 7.888, 12.901], [14.207, 13.275, 10.363], [14.363, 11.99, 2.901], [11.129, 13.971, 2.93], [12.332, 3.637, 8.934], [3.908, 7.182, 4.135], [0.533, 6.071, 12.381], [3.502, 7.922, 10.503]], "Se": [[9.677, 4.828, 4.904], [0.983, 6.65, 3.967], [3.906, 14.507, 13.054], [3.136, 13.717, 9.558], [3.288, 10.574, 11.436], [1.722, 2.369, 4.308], [12.446, 9.182, 13.2], [3.936, 6.092, 6.558], [9.927, 2.846, 1.677], [11.436, 11.632, 4.027], [12.073, 14.441, 6.984], [8.791, 9.303, 9.014], [13.216, 3.325, 14.681], [3.405, 10.215, 7.755], [3.549, 4.954, 9.901], [6.024, 7.93, 10.772], [9.162, 1.276, 4.871], [3.245, 2.103, 1.05], [6.209, 10.232, 13.734], [11.795, 12.239, 10.213], [5.329, 3.317, 12.943], [8.962, 12.319, 6.765], [5.481, 0.904, 4.176], [0.194, 3.289, 8.864], [6.222, 11.44, 9.815], [12.215, 1.445, 10.543], [9.388, 5.724, 8.533], [6.487, 0.527, 10.349], [6.639, 3.352, 7.122], [6.393, 9.737, 6.175], [2.227, 13.383, 5.575], [3.532, 8.968, 1.32], [12.257, 5.781, 2.528], [6.776, 0.842, 0.632], [6.185, 6.728, 14.643], [5.64, 13.354, 6.969], [6.642, 6.842, 3.737], [8.882, 3.032, 10.774], [1.738, 12.219, 1.24], [2.828, 7.339, 12.954], [8.731, 12.468, 0.734], [13.929, 9.508, 2.09], [9.172, 10.884, 12.006], [12.964, 13.35, 1.152], [0.024, 12.415, 12.74], [0.369, 11.286, 8.905], [9.778, 8.582, 5.722], [12.211, 5.214, 11.06], [1.3, 2.598, 12.321], [4.888, 12.08, 3.143], [9.534, 8.955, 0.5], [14.509, 6.941, 0.007], [12.977, 5.545, 6.386], [2.018, 10.245, 4.471], [3.498, 2.004, 7.484], [12.07, 8.358, 8.747], [9.882, 14.619, 12.813], [0.899, 7.233, 8.215], [10.02, 5.425, 14.082], [3.621, 5.133, 2.537], [12.657, 2.761, 4.414], [13.55, 9.243, 5.695]], "Si": [[4.874, 1.517, 14.258], [8.527, 10.095, 6.902], [10.022, 7.758, 7.873], [13.573, 7.563, 7.239], [2.55, 11.533, 9.4], [10.39, 2.896, 3.92], [8.385, 10.636, 14.128], [11.459, 4.4, 0.933], [3.093, 10.873, 2.504], [0.308, 8.79, 3.954], [5.466, 11.191, 7.656], [5.493, 13.56, 9.252]]}}, "run_times": ["melt and quench on a learned NEP in LAMMPS, and an anneal on PET-MAD-S 1.6, 6 runs (98 to 102 atoms): 1,362 to 1,410 s each on 4 vCPUs (AMD EPYC).", "r²SCAN+rVV10 relaxation in VASP, 6 runs (98 to 102 atoms): 622 to 2,090 s each on 16 vCPUs (AMD EPYC, Intel Xeon).", "r²SCAN response to a field in VASP, 4 runs (98 to 102 atoms): 1,742 to 5,127 s each on 16 vCPUs (AMD EPYC, Intel Xeon).", "r²SCAN+rVV10 force constants in VASP, 4 runs (98 to 102 atoms): 689 to 1,058 s each on 16 vCPUs (AMD EPYC).", "r²SCAN+rVV10 elastic constants in VASP, 6 runs (98 to 102 atoms): 634 to 1,740 s each on 16 vCPUs (AMD EPYC, Intel Xeon).", "HSE06 levels in VASP, 4 runs (98 to 102 atoms): 146 to 321 s each on 16 vCPUs (AMD EPYC).", "r²SCAN optical spectrum in VASP, 4 runs (98 to 102 atoms): 624 to 1,029 s each on 16 vCPUs (AMD EPYC)."]}